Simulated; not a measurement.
{"formula": "SrPd4Si4", "space_group": "P4_2/nmc", "property": "Bader charges", "method": {"name": "r²SCAN, with Bader's analysis of the density", "program": "our DFT code", "known_error": "In our tests on over 100 crystals, our DFT code's and VASP's mean charges of an element differed by 0.01 e in the median, and by about 0.3 e at most, in perchlorates, where our DFT code's match a calculation with all the electrons."}, "notes": ["A Bader charge is not an oxidation state: in a salt it's usually smaller, and in an alloy it also counts how the atoms share the space.", "Our own script averages the atoms' charges, and gives any maximum of the density on a bond between two like atoms of a non-metal or metalloid to those atoms.", "Electrons between the atoms, as in an electride, count as an atom's unless the density has a maximum there.", "The remaining notes are on the crystal's structure and ground state.", "Another structure of this formula, one from Alexandria in space group I4/m, lies 35 meV per atom below the crystal."], "structure": {"origin_choice": 2, "cell": {"a": 6.018, "c": 8.38}, "sites": [["Sr", "2a", 0.75, 0.25, 0.75], ["Pd", "8g", 0.25, 0.0137, 0.6256], ["Si", "8g", 0.25, 0.056, 0.9186]], "relaxed_in": "r²SCAN", "starting_structure": "a calculated one from the Alexandria database"}, "values": {"mean_charges_e": {"Sr": 1.42, "Pd": -0.69, "Si": 0.33}, "mean_basin_volumes_Å3": {"Sr": 17.9, "Pd": 19.0, "Si": 14.5}}, "ground_state": {"method": "r²SCAN", "program": "our DFT code", "energy_above_hull_meV_per_atom": 49, "magnetic_order": "none"}, "run_times": {"this_property": ["Our DFT code, r²SCAN single point with Bader charges (18 atoms, 294 k-points): 72 s on 4 vCPUs (Intel Xeon)."]}}